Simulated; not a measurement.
{"formula": "Sr8NiAu2", "space_group": "C2/m", "property": "plasma frequency and Fermi velocity", "method": {"name": "r²SCAN", "program": "The DFT code and BoltzTraP2 26.3.1", "known_error": "In our tests on 28 metals, its plasma frequencies missed the measured ones by 13% in the median and were mostly too high, most of all in the magnets Fe and FeSn, at 1.7 and 2.6 times the measured."}, "notes": ["BoltzTraP2 interpolated the bands from 7378 irreducible k-points. The sums over the Fermi surface are at 300 K, without spin–orbit coupling. The plasma frequency is Drude's, unscreened. All electrons are taken to have one mean free path λ, which isn't calculated. Correlations that make electrons heavier are left out.", "These are the figures of the magnetic order that is given, and can change much with that order."], "caution": "The crystal's structure or ground state is in some doubt; see the notes after the results.", "values": {"plasma_frequency_eV": 2.05, "rms_fermi_velocity_1e5_m_per_s": 3.16, "resistivity_times_mean_free_path_1e-16_ohm_m2": 39.9, "lowest_plasma_frequency_eV": 1.72, "highest_plasma_frequency_eV": 2.35, "resistivity_times_mean_free_path_along_best_axis_1e-16_ohm_m2": 31.6, "resistivity_times_mean_free_path_along_worst_axis_1e-16_ohm_m2": 52.0, "spin_polarisation_of_current_percent": 15}, "structure": {"cell": {"a": 13.382, "b": 9.659, "c": 7.398, "beta": 107.91}, "sites": [["Sr", "4i", 0.1334, 0, 0.7538], ["Sr", "4i", 0.4208, 0, 0.2306], ["Sr", "8j", 0.1432, 0.2033, 0.2509], ["Ni", "2a", 0, 0, 0], ["Au", "4i", 0.3148, 0, 0.5578]], "relaxed_in": "r²SCAN", "starting_structure": "a calculated one from the Alexandria database"}, "ground_state": {"method": "r²SCAN", "program": "dft", "energy_above_hull_meV_per_atom": 39, "magnetic_order": "ferromagnetic", "kind_of_order_is_decided_in_this_method": false}, "notes_on_the_results": {"notes": ["The plasma frequency is 2.35 eV at 7° from c, 2.04 at 7° from the normal to the bc plane and 1.72 along b, with a root mean square of 2.05.", "The resistivity times λ is 31.6 × 10⁻¹⁶ Ω m² at 7° from the normal to the ab plane, 41.1 at 7° from a and 52.0 along b, with a harmonic mean of 39.9.", "The mean plasma frequency is 1.55 eV for the majority spin and 1.34 eV for the minority spin, which add in squares. In these sums the two spins have 0.35 and 0.32 states per eV and atom, with root-mean-square velocities of 3.31 and 2.98 × 10⁵ m/s. With one relaxation time, the current's spin polarisation is 15%, in favour of the majority spin.", "The remaining notes are on the crystal's structure and ground state.", "The magnetic order is undecided, since no order with opposed spins was tried. DFT often gives a metal weak moments that the real one lacks, so this one's may not be real."]}, "run_times": {"this_property": ["r²SCAN single point with band energies, 25 runs (11 atoms, 196 k-points, spin-polarised): from 97 s (bands at 642 k-points) to 4.1 min (bands at 671 k-points) on 16 vCPUs (AMD EPYC), summing to 65 min.", "BoltzTraP2, band interpolation and Boltzmann transport, 5 runs (11 atoms, 13 bands): from 3 s (54 irreducible k-points) to 34 s (2,570 irreducible k-points) on 4 vCPUs (AMD EPYC), summing to 50 s.", "BoltzTraP2, band interpolation and Boltzmann transport (11 atoms, 13 bands, 7,378 irreducible k-points): 4.6 min on 32 vCPUs (AMD EPYC).", "Together these used 20 vCPU-hours."]}}